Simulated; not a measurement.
{"material": "amorphous SiO₂/largely crystalline HfO₂ with an oxide layer of 50% Ag and 50% Ge", "family": "dipole layers between amorphous silica and largely crystalline hafnia", "design": {"dopant": "Ag", "codopant": "Ge", "share": 50}, "added_cations_1e14_per_cm2": {"Ag": 3.63, "Ge": 3.63}, "method": "Learned potentials made this structure. NEP89 quenched the two films, and PET-MAD relaxed them, and then, with every mass set to 25 u, melted the middle of the stack at 5000 K, held it at 3200 K for 4.5 ps, cooled it to 1400 K in 9 ps and then to 100 K, and relaxed it. r²SCAN at 500 eV (PAW, Γ point, dipole correction) then relaxed it for up to 12 steps, towards 0.12 eV/Å. Atoms tagged 0 stayed where the potentials put them, and those tagged 2 moved as one body. The undoped stacks' and crystalline oxides' values were calculated beforehand in the DFT code, with the same PAW files. A threshold shift is the vacuum step of a blank, which is the same stack with a layer of HfO₂, less this stack's.", "check_against_measurements": "This method missed its check: for six elements, differences between mean shifts were 0.32 V off, where 0.25 was allowed and predicting no change gives 0.44. That supports a large change's direction, and not its size. The other quantities are unchecked. No measured shift was compared for Ag. No measured shift was compared for Ge.", "limits": "There is no silicon channel, gate metal or fixed charge, and the layer was put at the interface by hand. The potentials have no explicit long-range electrostatics. PET-MAD's energies favour large dipoles more than r²SCAN's do, so it probably exaggerates differences between layers. The slab's free faces can set its gap. The melt's height is fixed by an assumed volume for each oxide, which the added thickness mostly repeats.", "note": "This is one small glass. Its step scatters from glass to glass by 0.6 to 1.2 V, depending on the layer, so only the mean of many is a prediction. A state's shares are as the DFT code divides it among the atoms, and another division would give other shares.", "zero_of_the_shifts": "The blank only adds HfO₂ to HfO₂, which should shift nothing, yet its vacuum step lies 0.26 ± 0.05 V from that of the stack with no layer, for an unknown cause. So the zero of these shifts is unsure by about that much, and those from the blank were mostly more negative than the measured ones.", "threshold_shift_of_all_cells_V": {"mean": -0.768, "standard_error": 0.079, "cells": 123, "mean_from_the_stack_with_no_layer": -0.512}, "r2SCAN": {"vacuum_step_hafnia_less_silica_eV": 0.738, "slab_gap_eV": 2.877, "highest_filled_state_shares": {"Si": 0.01, "O": 0.39, "Hf": 0.02, "Ag": 0.57, "Ge": 0.0}, "lowest_empty_state_shares": {"Si": 0.05, "O": 0.54, "Hf": 0.06, "Ag": 0.28, "Ge": 0.07}, "threshold_shift_V": -1.135, "largest_force_left_eV_per_angstrom": 0.118, "dopants": {"Ag": {"effective_coordination_number": 4.03, "oxygen_bond_angstrom": 2.395, "share_of_its_oxygens_on_Si": 0.41, "share_of_its_oxygens_on_Hf": 0.59}, "Ge": {"effective_coordination_number": 3.95, "oxygen_bond_angstrom": 1.751, "share_of_its_oxygens_on_Si": 0.33, "share_of_its_oxygens_on_Hf": 0.6}}, "Si_O_Si_bridges": 43, "oxygens_on_one_Si": 10, "O_O_bonds": 0}, "structure_from_the_learned_potentials": {"cell_angstrom": [10.5, 10.5, 30.0], "elements": "Si O O Si Si Si Si O O Si Si O Si O O O O O O Si O O Si O O O O Si O Si O Si O O O O O O Si O O O Si O Si O Si Si O Si O Si Si O O Si O O O O O O O Si O Si O O O O O O O O O O Hf O O O O O O Hf Hf O Hf Hf Hf Hf O Hf O O Hf Hf Hf O O O O O O Hf Hf O O O O O O O Hf O O Hf O O O O O Hf O Hf O O O O O O O Hf O Hf O Hf Hf O O O Hf O Hf Hf Ag O O O Ge Ge O Ag O Ag O Ge Ge O O Ag O O", "tags": "111001111100101010001101100110101000101010111000011100101001101101110101111211211211111112111211211121221121112122111221211122121221121121112211111111111111111111", "positions_angstrom": [[2.096, 0.965, 12.996], [3.689, 3.862, 10.878], [4.145, 7.143, 10.354], [3.596, 3.694, 6.745], [5.059, 10.08, 8.564], [8.946, 4.61, 11.787], [5.309, 5.31, 13.48], [7.426, 1.794, 14.462], [0.762, 0.287, 12.296], [2.689, 7.609, 10.89], [6.963, 6.134, 8.332], [6.933, 4.547, 8.622], [9.875, 10.412, 11.515], [4.485, 0.013, 5.354], [8.529, 6.191, 11.877], [4.47, 0.942, 7.868], [2.292, 9.129, 10.357], [0.477, 1.61, 8.012], [4.698, 9.013, 7.417], [1.615, 8.083, 7.203], [2.361, 5.07, 12.785], [10.12, 5.81, 9.446], [4.222, 6.594, 6.697], [0.044, 4.441, 11.472], [8.031, 3.759, 10.768], [10.227, 4.294, 7.354], [6.672, 10.283, 8.731], [5.619, 6.988, 11.002], [3.33, 0.169, 12.228], [5.058, 1.201, 6.351], [8.744, 3.841, 13.202], [3.952, 9.093, 5.953], [10.034, 0.026, 9.9], [4.401, 7.62, 5.417], [2.312, 8.982, 5.994], [0.42, 6.954, 7.131], [4.247, 6.415, 14.106], [8.428, 6.353, 7.629], [4.117, 2.866, 9.677], [5.656, 6.439, 7.44], [2.718, 7.817, 12.543], [4.059, 3.789, 8.292], [3.251, 10.476, 10.631], [3.171, 1.484, 9.956], [7.157, 3.241, 9.517], [4.502, 2.638, 5.9], [7.608, 0.792, 7.832], [0.862, 3.185, 7.829], [8.03, 2.126, 8.704], [9.047, 7.514, 12.706], [9.26, 8.923, 11.892], [0.838, 5.049, 10.199], [9.959, 5.845, 7.87], [2.048, 3.235, 6.728], [7.923, 7.782, 13.889], [10.395, 0.1, 8.265], [6.694, 6.947, 9.777], [1.39, 3.783, 9.255], [3.802, 5.15, 6.096], [4.635, 9.865, 10.073], [5.599, 8.184, 12.19], [8.996, 0.065, 7.403], [0.51, 5.962, 18.236], [3.216, 3.792, 12.424], [0.916, 9.347, 8.004], [7.303, 6.841, 15.118], [5.719, 2.564, 9.908], [8.79, 1.004, 12.146], [6.688, 1.162, 6.516], [1.749, 6.366, 10.491], [2.917, 7.122, 7.612], [5.708, 5.651, 11.934], [1.662, 0.807, 20.413], [2.912, 6.484, 17.769], [4.074, 7.369, 21.445], [6.95, 0.237, 24.646], [10.373, 3.249, 16.151], [9.393, 9.949, 20.085], [8.88, 6.013, 23.006], [3.098, 9.15, 17.158], [0.681, 4.745, 15.214], [10.144, 3.973, 22.264], [6.944, 6.365, 18.59], [0.39, 2.316, 21.178], [1.427, 6.174, 14.142], [1.283, 3.015, 17.41], [4.944, 2.578, 18.571], [6.16, 9.914, 19.848], [3.094, 4.065, 21.47], [5.478, 5.813, 23.515], [9.445, 7.416, 20.855], [5.801, 2.235, 21.661], [6.004, 0.302, 15.879], [3.791, 9.405, 23.474], [2.701, 10.292, 18.988], [10.493, 5.909, 21.72], [7.817, 7.591, 22.3], [4.085, 10.246, 20.631], [4.143, 2.5, 20.429], [7.218, 9.834, 18.1], [6.862, 4.815, 24.489], [3.688, 5.13, 19.756], [0.582, 7.514, 22.77], [5.71, 9.856, 23.455], [9.286, 10.044, 18.225], [6.848, 8.382, 20.786], [7.624, 2.68, 22.556], [6.598, 5.912, 21.692], [2.152, 8.328, 19.578], [4.296, 0.772, 18.094], [2.202, 2.476, 22.39], [9.001, 4.116, 17.359], [2.954, 0.548, 22.218], [6.276, 7.884, 23.626], [8.486, 6.339, 16.046], [8.98, 6.193, 17.953], [8.706, 4.906, 19.826], [6.596, 0.269, 21.838], [4.836, 4.1, 22.492], [9.684, 8.109, 17.739], [3.724, 6.545, 24.018], [3.827, 7.188, 19.53], [0.861, 10.033, 17.942], [1.333, 7.909, 17.578], [8.759, 9.271, 22.917], [10.103, 0.805, 22.361], [5.034, 8.543, 18.693], [9.115, 2.4, 24.595], [8.773, 1.411, 17.098], [2.051, 5.639, 21.983], [4.671, 1.291, 23.042], [2.116, 4.623, 18.369], [10.172, 1.941, 14.63], [8.392, 0.929, 23.476], [10.461, 7.064, 13.275], [10.34, 9.278, 21.711], [8.516, 4.056, 23.691], [6.356, 3.864, 19.772], [1.43, 3.821, 20.102], [6.574, 1.535, 19.686], [2.674, 7.672, 22.773], [1.669, 9.603, 22.522], [8.12, 2.976, 18.827], [5.083, 9.235, 16.713], [1.566, 9.522, 15.123], [2.272, 2.51, 12.584], [3.836, 3.783, 17.413], [4.558, 3.862, 13.423], [7.216, 1.471, 16.204], [4.261, 8.067, 13.415], [2.24, 0.896, 14.563], [5.096, 5.717, 16.944], [4.392, 9.216, 14.639], [3.188, 2.34, 15.831], [6.176, 7.656, 15.962], [7.011, 5.467, 20.076], [8.877, 2.122, 13.517], [1.449, 7.485, 15.631], [6.592, 5.49, 14.452], [6.629, 10.083, 13.589], [6.556, 2.748, 17.229], [9.57, 2.119, 19.696]]}, "structure_after_r2SCAN": {"cell_angstrom": [10.5, 10.5, 30.0], "elements": "Si O O Si Si Si Si O O Si Si O Si O O O O O O Si O O Si O O O O Si O Si O Si O O O O O O Si O O O Si O Si O Si Si O Si O Si Si O O Si O O O O O O O Si O Si O O O O O O O O O O Hf O O O O O O Hf Hf O Hf Hf Hf Hf O Hf O O Hf Hf Hf O O O O O O Hf Hf O O O O O O O Hf O O Hf O O O O O Hf O Hf O O O O O O O Hf O Hf O Hf Hf O O O Hf O Hf Hf Ag O O O Ge Ge O Ag O Ag O Ge Ge O O Ag O O", "tags": "111001111100101010001101100110101000101010111000011100101001101101110101111211211211111112111211211121221121112122111221211122121221121121112211111111111111111111", "positions_angstrom": [[2.11, 0.862, 13.071], [3.662, 3.786, 10.892], [4.276, 7.068, 10.344], [3.596, 3.694, 6.745], [5.059, 10.08, 8.564], [9.059, 4.538, 11.748], [5.617, 5.11, 13.374], [7.758, 1.655, 14.586], [0.856, 0.216, 12.2], [2.849, 7.555, 10.953], [6.963, 6.134, 8.332], [6.933, 4.547, 8.622], [9.941, 10.315, 11.497], [4.485, 0.013, 5.354], [8.687, 6.12, 11.839], [4.47, 0.942, 7.868], [2.375, 9.051, 10.401], [0.477, 1.61, 8.012], [4.698, 9.013, 7.417], [1.615, 8.083, 7.203], [2.602, 5.004, 12.895], [10.213, 5.842, 9.439], [4.222, 6.594, 6.697], [0.169, 4.415, 11.471], [8.134, 3.732, 10.707], [10.227, 4.294, 7.354], [6.672, 10.283, 8.731], [5.759, 6.912, 10.979], [3.381, 0.136, 12.279], [5.058, 1.201, 6.351], [8.869, 3.714, 13.121], [3.952, 9.093, 5.953], [10.044, -0.042, 9.88], [4.401, 7.62, 5.417], [2.312, 8.982, 5.994], [0.42, 6.954, 7.131], [4.689, 6.255, 14.058], [8.428, 6.353, 7.629], [4.124, 2.83, 9.676], [5.656, 6.439, 7.44], [3.011, 7.774, 12.578], [4.059, 3.789, 8.292], [3.288, 10.432, 10.686], [3.193, 1.435, 9.972], [7.172, 3.244, 9.514], [4.502, 2.638, 5.9], [7.608, 0.792, 7.832], [0.862, 3.185, 7.829], [8.03, 2.126, 8.704], [9.244, 7.384, 12.728], [9.379, 8.821, 11.937], [0.922, 5.068, 10.198], [9.959, 5.845, 7.87], [2.048, 3.235, 6.728], [8.193, 7.49, 13.981], [10.395, 0.1, 8.265], [6.805, 6.966, 9.74], [1.39, 3.783, 9.255], [3.802, 5.15, 6.096], [4.672, 9.856, 10.082], [5.828, 8.076, 12.153], [8.996, 0.065, 7.403], [1.228, 5.203, 18.168], [3.361, 3.675, 12.48], [0.916, 9.347, 8.004], [7.725, 6.352, 15.096], [5.735, 2.57, 9.908], [8.818, 0.887, 12.073], [6.688, 1.162, 6.516], [1.871, 6.328, 10.557], [2.917, 7.122, 7.612], [5.915, 5.516, 11.813], [2.514, 0.017, 20.384], [3.655, 5.733, 17.737], [4.925, 6.579, 21.369], [7.823, -0.546, 24.612], [11.014, 2.484, 16.041], [10.198, 9.165, 20.074], [9.753, 5.231, 22.972], [3.797, 8.4, 17.134], [0.877, 4.224, 15.218], [11.017, 3.19, 22.231], [7.687, 5.615, 18.547], [1.248, 1.527, 21.141], [1.41, 5.78, 14.219], [2.054, 2.408, 17.189], [5.729, 1.847, 18.588], [7.028, 9.142, 19.863], [3.96, 3.282, 21.434], [6.351, 5.031, 23.482], [10.322, 6.644, 20.842], [6.666, 1.475, 21.649], [7.074, -0.549, 15.755], [4.663, 8.622, 23.44], [3.564, 9.47, 19.001], [11.365, 5.135, 21.7], [8.69, 6.809, 22.266], [4.955, 9.501, 20.608], [4.974, 1.697, 20.436], [8.046, 9.158, 18.13], [7.735, 4.032, 24.456], [4.533, 4.331, 19.684], [1.455, 6.732, 22.736], [6.583, 9.073, 23.422], [10.086, 9.309, 18.218], [7.672, 7.55, 20.738], [8.497, 1.897, 22.523], [7.487, 5.114, 21.679], [2.985, 7.525, 19.58], [5.093, 0.035, 17.968], [3.075, 1.694, 22.357], [9.684, 3.378, 17.266], [3.827, -0.234, 22.185], [7.149, 7.102, 23.592], [8.959, 5.769, 15.932], [9.683, 5.439, 17.787], [9.498, 4.165, 19.724], [7.468, -0.514, 21.805], [5.709, 3.318, 22.459], [10.416, 7.363, 17.705], [4.596, 5.762, 23.984], [4.682, 6.396, 19.459], [1.652, 9.264, 17.995], [2.069, 7.15, 17.612], [9.632, 8.488, 22.884], [10.976, 0.022, 22.327], [5.725, 7.939, 18.682], [9.988, 1.618, 24.562], [9.636, 0.717, 16.902], [2.924, 4.857, 21.95], [5.543, 0.508, 23.009], [2.867, 3.872, 18.308], [10.472, 1.674, 14.264], [9.265, 0.147, 23.443], [10.67, 6.952, 13.276], [11.214, 8.5, 21.68], [9.389, 3.274, 23.657], [7.161, 3.112, 19.784], [2.276, 3.024, 20.042], [7.39, 0.791, 19.701], [3.546, 6.89, 22.74], [2.542, 8.821, 22.488], [8.919, 2.237, 18.837], [5.754, 8.707, 16.71], [2.213, 9.162, 15.361], [2.391, 2.432, 12.777], [4.62, 2.987, 17.385], [4.8, 3.692, 13.313], [8.006, 0.83, 16.142], [4.556, 7.89, 13.448], [2.26, 0.655, 14.65], [5.863, 4.88, 16.91], [4.88, 9.005, 14.69], [3.956, 1.55, 15.768], [6.615, 7.018, 16.067], [7.815, 4.721, 20.037], [9.023, 2.014, 13.433], [2.038, 6.965, 15.614], [6.949, 5.112, 14.3], [6.94, 9.924, 13.39], [7.349, 1.953, 17.314], [10.401, 1.347, 19.632]]}, "run_times": ["melt and quench of 2 cells with the learned potential PET-MAD, 64 runs (162 atoms): 2,078 to 6,622 s each on 4 vCPUs (AMD EPYC, Intel Xeon).", "r²SCAN relaxation, 127 runs (162 atoms): 109 to 910 s each on 16 vCPUs (AMD EPYC, Intel Xeon).", "HSE06 single point, 3 runs (162 atoms): 580 to 706 s each on 16 vCPUs (AMD EPYC)."]}